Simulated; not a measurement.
{"material": "amorphous Ge₃₅Sb₆Te₅₉", "family": "selector and phase-change alloys", "design": {"base": "Te", "second": "Sb", "second_percent": 6, "third": "Ge", "third_percent": 35, "fourth": null, "fourth_percent": 0}, "nominal_atomic_percent": {"Ge": 35.0, "Sb": 6.0, "Te": 59.0}, "method": "A learned potential (a NEP) cooled 6 melts of about 100 atoms (starting temperature 1200 K) at 0.7 to 6.3 K/ps, under 0.3 GPa, and another, PET-MAD, annealed them. r²SCAN+rVV10 then relaxed each glass's atoms and volume at 0 K. The melts were cooled under a load, which was chosen to bring six trial glasses near their measured densities. So fast a quench leaves more disorder than a real glass has, and the composition may really crystallise or unmix. The cells were relaxed in r²SCAN+rVV10 at one k-point, without spin, first by VASP and then more tightly by our DFT code, which moved a cell's atoms by up to 0.58 Å. The density, the neighbours, the spectrum and HSE06's levels are our DFT code's, of the cells as it left them. The moduli, the formation energy and any dielectric constant are VASP's, of the cells as VASP had left them. A cell counts as relaxed if no force is over 0.15 eV/Å. A learned potential proposes how the ions follow a strain or a field, and directions in which it slides are pinned. That can leave one cell's modulus a fifth too high. The moduli are Voigt's averages, an upper bound. Neighbours are counted within 0.4 Å of the sum of their covalent radii but not across four-membered rings, and their means are over the atoms. The mean bond length averages each kind of bond's median. The formation energy is from the elements' crystals and molecules, whose runs had their own cutoff and k-meshes, with no correction. The electrons' responses are plain r²SCAN's. The spectrum is our DFT code's, of independent electrons on a 2×2×2 mesh, with the empty bands raised by HSE06's shift. Tauc's line is fitted where α is 100,000 to 400,000 per cm. The index is at 1550 nm, from that spectrum alone. The index leaves out the defects' absorption, below the Tauc gap or under 0.25 eV in r²SCAN. A nearly gapless cell's index can be a fifth from the others'. The gap between a cell's HSE06 levels is left out where its gap at Γ in r²SCAN+rVV10 is under 0.25 eV, as such a cell may have a lower state with spin. In plain r²SCAN the mean gap of the cells whose HSE06 gaps are given is 0.42 eV at Γ, but 0.25 eV on the spectrum's mesh, so a gap at Γ can overstate a cell's band gap.", "check_against_measurements": {"summary": "Against measurements on chalcogenide films and glasses, this method's mean error, and its root-mean-square error in a change, were: density 3% low and 4% (32 cases, and 1 with no value); Young's modulus 14% low and 20% (32 cases); index 7% high and 11% (18 cases); dielectric constant κ 4% high and 24% (8 cases, and 2 with no value); Tauc gap 22% low and 29% (27 cases). Over amorphous materials of all sorts, they were 1% high and 2% for 50 bond lengths, and 1% high and 13% for 53 coordination numbers. Between like materials the Tauc gap did no better than predicting no change. There were too few cases to judge dielectric constant κ. No formation energy or thermal conductivity was compared. The check didn't have our DFT code's relaxation, spectra and levels, so the errors with those are untested.", "properties": {"density": {"bar": "met", "least_change_taken_as_resolved": "10%"}, "Young's modulus": {"bar": "missed, with an error in a change of 20%, against a bar of 13% and 44% for predicting no change", "least_change_taken_as_resolved": "22%"}, "refractive index": {"bar": "missed, with an error in a change of 11%, against a bar of 3.5% and 22% for predicting no change", "least_change_taken_as_resolved": "13%"}, "mean bond length": {"bar": "missed, with an error in a change of 2.7% among films, against a bar of 2% and 22% for predicting no change", "least_change_taken_as_resolved": "4%"}, "mean coordination number": {"bar": "missed, with an error in a change of 13% (15% among films), against a bar of 10% and 69% for predicting no change", "least_change_taken_as_resolved": "17%"}}, "failed": {"Tauc gap, between like materials": "an error in a change of 29%, against a bar of 9% and 24% for predicting no change"}}, "density_g_per_cm3": {"mean": 5.556, "standard_error": 0.044, "cells": 6}, "youngs_modulus_gpa": null, "refractive_index": {"mean": 4.868, "standard_error": 0.055, "cells": 6}, "tauc_gap_ev": {"mean": 0.35, "standard_error": 0.043, "cells": 6}, "mean_coordination": {"mean": 2.8, "standard_error": 0.029, "cells": 6}, "mean_bond_length_angstrom": {"mean": 2.732, "standard_error": 0.011, "cells": 6}, "formation_energy_ev_per_atom": {"mean": 0.049, "standard_error": 0.002, "cells": 6}, "reuss_lower_bound_on_youngs_modulus_gpa": null, "neighbours": {"Ge": {"Ge": {"number": 0.352, "median_distance_angstrom": 2.553}, "Sb": {"number": 0.033, "median_distance_angstrom": 2.724}, "Te": {"number": 3.062, "median_distance_angstrom": 2.705}}, "Sb": {"Ge": {"number": 0.194, "median_distance_angstrom": 2.724}, "Sb": {"number": 0.111, "median_distance_angstrom": 2.936}, "Te": {"number": 3.0, "median_distance_angstrom": 2.896}}, "Te": {"Ge": {"number": 1.816, "median_distance_angstrom": 2.705}, "Sb": {"number": 0.305, "median_distance_angstrom": 2.896}, "Te": {"number": 0.243, "median_distance_angstrom": 2.858}}}, "spectrum": {"note": "Near and below the gap it includes the defect states that so fast a quench leaves. There one cell's transition can dominate, and so coarse a mesh can exaggerate it. Points that those lowest transitions dominate are left out.", "photon_energy_ev": [0.9, 1.4, 1.9, 2.4, 2.9, 3.4], "epsilon_2": [11.031, 13.343, 15.593, 16.756, 16.592, 15.699]}, "each_cells_hse06_gap_between_levels_at_gamma_ev": [0.523, 0.596, 0.501, null, 0.792, 0.807], "hse06_shift_of_the_spectrum_ev": 0.261, "each_cells_refractive_index": [4.86, 5.08, 4.705, 4.785, 4.85, 4.997], "notes_on_the_results": {"why_null": "Values of youngs_modulus_gpa and reuss_lower_bound_on_youngs_modulus_gpa that aren't known to be sound are left out.", "remarks": ["5 of the 6 melts showed Bragg peaks at first, and ended amorphous only when cooled again, faster.", "Cell 1 gave no response to a field. As VASP had left it, its gap in r²SCAN is under 0.25 eV, which is too narrow for a finite field.", "Cell 2 gave no response to a field. As VASP had left it, its ε∞ was very uneven or far too large, as a level in the gap can make it, and is left out.", "Cell 3 gave no response to a field. As VASP had left it, its gap in r²SCAN is under 0.25 eV, which is too narrow for a finite field.", "Cell 4 gave no response to a field. As VASP had left it, its gap in r²SCAN is under 0.25 eV, which is too narrow for a finite field.", "HSE06's highest filled and lowest empty levels at Γ may be a defect's.", "HSE06's shift is how much further apart it puts the six levels on each side of the gap, on average, than r²SCAN does.", "Tauc's line is fitted to the cells' mean r²SCAN spectrum of independent electrons, raised by HSE06's shift, where α is 100,000 to 400,000 cm⁻¹.", "The cells that have a spectrum have a mean density of 5.556 g/cm³.", "These cells' mean spectrum absorbs at the index's wavelength (α is about 80,000 cm⁻¹), so that figure is the real part."]}, "run_times": ["melt and quench on a learned NEP in LAMMPS, and an anneal on PET-MAD-S 1.6, 6 runs (100 atoms): 1,448 to 1,961 s each on 4 vCPUs (AMD EPYC).", "r²SCAN+rVV10 relaxation in our DFT code, 6 runs (100 atoms): 100 to 203 s each on 8 vCPUs (AMD EPYC, Intel Xeon).", "r²SCAN optical spectrum and HSE06 levels in our DFT code, 6 runs (100 atoms): 142 to 185 s each on 16 vCPUs (AMD EPYC, Intel Xeon)."]}